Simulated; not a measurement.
{"material": "amorphous Al₇₅Ge₂₀Zr₅ oxide", "family": "silicate glasses and oxynitrides", "design": {"base": "Al", "second": "Ge", "second_percent": 20, "third": "Zr", "third_percent": 5, "fourth": null, "fourth_percent": 0, "nitrogen": 0}, "nominal_atomic_percent": {"Al": 28.57, "Ge": 7.62, "O": 61.9, "Zr": 1.9}, "method": "One cell of this glass, which learned potentials quenched from the melt and DFT then relaxed. One cell's values scatter about the glass's. Springs kept the hot anions from pairing. So fast a quench leaves more disorder than a real glass has, and the composition may really crystallise or unmix. VASP then calculated the cells in r²SCAN+rVV10 at one k-point, without spin. A cell counts as relaxed if no force is over 0.15 eV/Å. A learned potential proposes how the ions follow a strain or a field, and directions in which it slides are pinned. That can leave one cell's modulus a fifth too high. The moduli are Voigt's averages, an upper bound. Neighbours are counted within 1.32 times the cation's usual distance to its three nearest anions, and their means are over the cations. The mean bond length averages each kind of bond's median. The formation energy is from the elements' crystals and molecules, whose runs had their own cutoff and k-meshes, with no correction. The electrons' responses are plain r²SCAN's. The spectrum is of independent electrons on a finer mesh, with the empty bands raised by HSE06's shift. Tauc's line is fitted where α is 30,000 to 200,000 per cm, and no gap is given where it ends well below the cells' lowest transitions. The index is at 633 nm, from ε∞ in a finite field, with that spectrum's dispersion.", "check_against_measurements": {"summary": "Against measurements on dense films and bulk glasses of oxides and oxynitrides, this method's mean error, and its root-mean-square error in a change, were: density 1% low and 5% (45 cases); Young's modulus 18% low and 21% (29 cases); index 1% high and 3% (34 cases); dielectric constant κ 3% low and 37% (76 cases); Tauc gap 13% low and 23% (31 cases, and 1 with no value). Over amorphous materials of all sorts, they were 1% high and 2% for 50 bond lengths, and 1% high and 13% for 53 coordination numbers. No formation energy or thermal conductivity was compared.", "properties": {"density": {"bar": "met", "least_change_taken_as_resolved": "12%"}, "Young's modulus": {"bar": "missed, with an error in a change of 21% (23% among films), against a bar of 11% and 64% for predicting no change", "least_change_taken_as_resolved": "26%"}, "refractive index": {"bar": "missed, with an error in a change of 4.1% among films, against a bar of 3.5% and 19% for predicting no change", "least_change_taken_as_resolved": "7%"}, "dielectric constant κ": {"bar": "missed, with an error in a change of 37% (45% among films), against a bar of 15% and 90% for predicting no change", "least_change_taken_as_resolved": "45%"}, "Tauc gap": {"bar": "missed, with an error in a change of 23%, against a bar of 9% and 39% for predicting no change", "least_change_taken_as_resolved": "26%"}, "mean bond length": {"bar": "missed, with an error in a change of 2.7% among films, against a bar of 2% and 22% for predicting no change", "least_change_taken_as_resolved": "4%"}, "mean coordination number": {"bar": "missed, with an error in a change of 13% (15% among films), against a bar of 10% and 69% for predicting no change", "least_change_taken_as_resolved": "17%"}}}, "atoms_in_the_cell": {"Al": 28, "Ge": 7, "O": 60, "Zr": 2}, "density_g_per_cm3": 3.513, "youngs_modulus_gpa": 99.195, "mean_coordination": 4.486, "mean_bond_length_angstrom": 1.818, "formation_energy_ev_per_atom": -2.901, "static_dielectric_constant": 9.911, "refractive_index": 1.71, "tauc_gap_ev": 5.079, "bulk_modulus_gpa": 80.743, "shear_modulus_gpa": 38.292, "electronic_dielectric_constant": 2.871, "hse06_gap_between_levels_at_gamma_ev": 4.864, "failures": [], "structure_from_the_learned_potential": {"cubic_cell_side_angstrom": 10.452, "positions_angstrom": {"Al": [[2.801, 2.196, 1.282], [2.759, 6.109, 5.589], [8.354, 5.316, 7.556], [7.68, 8.926, 4.364], [8.809, 1.071, 2.991], [6.557, 5.592, 10.277], [5.799, 2.659, 3.437], [0.206, 3.851, 7.122], [3.25, 3.648, 7.222], [5.895, 2.902, 6.673], [8.561, 3.261, 4.869], [7.534, 2.232, 0.648], [0.771, 10.105, 1.382], [9.652, 3.899, 2.249], [5.055, 8.835, 10.396], [3.655, 5.083, 2.605], [5.146, 3.235, 9.776], [2.451, 9.163, 5.673], [0.827, 0.529, 4.278], [3.655, 1.345, 5.001], [5.478, 5.797, 6.801], [5.9, 0.087, 2.614], [0.667, 4.161, 9.749], [1.878, 3.575, 4.1], [3.322, 5.547, 9.861], [7.128, 7.907, 1.336], [2.207, 7.45, 0.65], [3.023, 9.403, 2.425]], "Ge": [[7.721, 0.603, 8.242], [5.006, 7.753, 4.259], [0.911, 1.44, 9.415], [9.344, 6.441, 0.123], [3.353, 10.207, 7.996], [6.907, 8.084, 7.037], [9.869, 9.641, 6.801]], "O": [[9.951, 4.749, 0.668], [6.245, 8.731, 5.422], [6.062, 7.375, 10.413], [9.018, 2.324, 1.668], [3.663, 0.045, 6.224], [4.24, 2.81, 5.794], [6.616, 1.761, 2.11], [4.702, 9.253, 3.29], [6.747, 1.481, 7.157], [9.371, 1.743, 4.515], [1.698, 3.707, 6.272], [1.404, 8.526, 1.8], [7.315, 5.871, 1.416], [4.259, 2.282, 0.404], [4.806, 1.235, 3.666], [6.82, 3.61, 10.309], [8.832, 7.909, 0.864], [1.283, 6.678, 6.234], [10.31, 5.229, 8.233], [8.065, 6.816, 6.706], [4.644, 9.908, 9.053], [5.298, 4.198, 2.797], [7.532, 10.345, 3.389], [6.635, 4.534, 7.249], [7.207, 7.687, 3.195], [2.368, 0.508, 1.667], [3.625, 8.588, 0.926], [0.577, 6.833, 10.194], [0.278, 0.067, 10.216], [0.306, 3.873, 3.521], [3.495, 7.714, 5.221], [7.707, 1.027, 9.895], [1.348, 2.653, 0.254], [4.936, 5.024, 9.83], [9.387, 0.666, 7.602], [8.114, 5.859, 9.34], [2.286, 4.454, 8.947], [5.538, 7.27, 7.696], [0.83, 10.126, 5.871], [6.222, 9.53, 1.164], [2.759, 5.163, 4.162], [10.176, 8.458, 8.013], [4.66, 2.975, 8.122], [8.325, 4.343, 3.409], [2.825, 5.779, 1.12], [2.014, 1.823, 4.499], [8.906, 9.079, 5.501], [7.423, 9.322, 8.118], [0.079, 2.805, 8.614], [4.749, 6.613, 2.868], [3.788, 5.323, 6.819], [2.295, 1.132, 8.375], [2.389, 8.816, 7.474], [6.752, 3.036, 4.921], [2.842, 7.151, 9.39], [2.247, 9.772, 4.009], [5.786, 6.21, 5.093], [10.309, 0.147, 2.798], [2.843, 3.401, 2.535], [9.096, 4.041, 6.356]], "Zr": [[6.702, 5.573, 3.306], [1.16, 7.148, 8.13]]}}, "structure_relaxed_by_dft": {"cubic_cell_side_angstrom": 10.439, "positions_angstrom": {"Al": [[2.792, 2.191, 1.272], [2.754, 6.103, 5.58], [8.341, 5.309, 7.546], [7.67, 8.922, 4.363], [8.804, 1.066, 2.994], [6.549, 5.581, 10.262], [5.781, 2.655, 3.429], [0.199, 3.851, 7.109], [3.242, 3.636, 7.206], [5.882, 2.897, 6.657], [8.534, 3.251, 4.871], [7.528, 2.234, 0.657], [0.764, 10.08, 1.385], [9.644, 3.897, 2.246], [5.051, 8.821, 10.374], [3.661, 5.072, 2.598], [5.146, 3.224, 9.752], [2.446, 9.134, 5.669], [0.825, 0.519, 4.283], [3.64, 1.335, 4.984], [5.467, 5.793, 6.8], [5.894, 0.09, 2.601], [0.659, 4.154, 9.741], [1.883, 3.574, 4.094], [3.32, 5.533, 9.848], [7.11, 7.895, 1.336], [2.206, 7.442, 0.648], [3.026, 9.392, 2.423]], "Ge": [[7.723, 0.61, 8.241], [5.012, 7.748, 4.252], [0.877, 1.431, 9.39], [9.326, 6.443, 0.123], [3.356, 10.2, 7.982], [6.899, 8.081, 7.028], [9.863, 9.617, 6.815]], "O": [[9.934, 4.742, 0.664], [6.232, 8.73, 5.414], [6.045, 7.358, 10.401], [9.015, 2.317, 1.673], [3.659, 0.043, 6.212], [4.228, 2.806, 5.773], [6.608, 1.765, 2.108], [4.705, 9.243, 3.277], [6.775, 1.497, 7.135], [9.36, 1.741, 4.519], [1.693, 3.706, 6.261], [1.403, 8.506, 1.809], [7.319, 5.872, 1.413], [4.251, 2.282, 0.396], [4.792, 1.228, 3.651], [6.817, 3.61, 10.301], [8.819, 7.918, 0.868], [1.278, 6.693, 6.208], [10.294, 5.228, 8.221], [8.052, 6.806, 6.688], [4.659, 9.911, 9.037], [5.299, 4.196, 2.781], [7.525, 10.332, 3.38], [6.62, 4.527, 7.245], [7.185, 7.683, 3.198], [2.359, 0.506, 1.663], [3.619, 8.589, 0.918], [0.583, 6.827, 10.188], [0.262, 0.057, 10.212], [0.318, 3.893, 3.51], [3.493, 7.701, 5.209], [7.704, 1.028, 9.897], [1.335, 2.643, 0.25], [4.933, 5.011, 9.8], [9.408, 0.667, 7.627], [8.101, 5.854, 9.321], [2.279, 4.445, 8.934], [5.517, 7.274, 7.682], [0.83, 10.094, 5.867], [6.214, 9.516, 1.156], [2.773, 5.155, 4.158], [10.16, 8.431, 8.029], [4.651, 2.955, 8.101], [8.308, 4.319, 3.401], [2.834, 5.772, 1.121], [2.0, 1.821, 4.492], [8.88, 9.076, 5.515], [7.422, 9.316, 8.114], [0.06, 2.811, 8.599], [4.75, 6.603, 2.861], [3.778, 5.315, 6.812], [2.278, 1.131, 8.361], [2.394, 8.801, 7.475], [6.728, 3.033, 4.915], [2.848, 7.139, 9.379], [2.256, 9.764, 4.007], [5.781, 6.2, 5.092], [10.296, 0.135, 2.805], [2.85, 3.39, 2.532], [9.076, 4.047, 6.344]], "Zr": [[6.7, 5.567, 3.312], [1.17, 7.128, 8.119]]}}, "run_times": ["melt and quench on the learned potential PET-MAD-S 1.6 (with VASP's single points, to correct its pressure), 6 runs (97 to 100 atoms): 6,809 to 7,153 s each on 4 vCPUs (AMD EPYC).", "r²SCAN+rVV10 relaxation in VASP, 6 runs (97 to 100 atoms): 329 to 530 s each on 16 vCPUs (AMD EPYC, Intel Xeon).", "r²SCAN response to a field in VASP, 4 runs (97 to 100 atoms): 599 to 2,331 s each on 16 vCPUs (AMD EPYC, Intel Xeon).", "r²SCAN+rVV10 force constants in VASP, 4 runs (97 to 100 atoms): 668 to 944 s each on 16 vCPUs (AMD EPYC, Intel Xeon).", "r²SCAN+rVV10 elastic constants in VASP, 6 runs (97 to 100 atoms): 1,176 to 2,446 s each on 16 vCPUs (AMD EPYC, Intel Xeon).", "HSE06 levels in VASP, 4 runs (97 to 100 atoms): 111 to 287 s each on 16 vCPUs (Intel Xeon).", "r²SCAN optical spectrum in VASP, 4 runs (97 to 100 atoms): 539 to 1,205 s each on 16 vCPUs (AMD EPYC, Intel Xeon)."]}